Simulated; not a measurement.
{"formula": "CsTlZn2Cl6", "space_group": "C2/c", "property": "relaxed structure and formation energy", "method": {"name": "r²SCAN+rVV10", "program": "our DFT code"}, "notes": ["A learned potential took the relaxation's first steps, and DFT finished it. No distortion of lower symmetry was looked for, except any that an order of spins or orbitals brings, so the crystal may be unstable against one.", "The values with spin–orbit coupling rest on a further run, with no atom moved. All the others leave it out. In our tests on six compounds, our DFT code and VASP differed by 0.01 eV per atom on average in the coupling's effect on the formation energy.", "The hull is built from a list of measured and predicted phases of these elements, in the same method. Most of those were relaxed by a learned potential and then loosely by DFT, which in a few left the potential's cell as it was.", "Without spin–orbit coupling, which lowers free atoms of Tl, Pb, Bi and Po, the cohesive energy is too high.", "A label such as Cl1 counts that element's sites, in the structure's order.", "The formation energy is relative to bcc Cs, hcp Tl, hcp Zn and Cl₂ molecules.", "Our list of phases has no other structure of this formula, so none was compared.", "Without spin–orbit coupling, the gap in r²SCAN+rVV10 of a halide of Tl or Pb is typically about 10% too narrow.", "With spin–orbit coupling a gap in r²SCAN+rVV10 is usually too narrow, so it needn't be nearer the real one than the gap without."], "structure": {"cell": {"a": 13.775, "b": 13.516, "c": 6.812, "beta": 100.24}, "sites": [["Cs", "4e", 0, 0.186, 0.25], ["Tl", "4e", 0, 0.6067, 0.25], ["Zn", "8f", 0.2185, 0.0879, 0.7599], ["Cl", "8f", 0.1185, 0.4165, 0.195], ["Cl", "8f", 0.1443, 0.0211, 0.0106], ["Cl", "8f", 0.1603, 0.2396, 0.6979]], "relaxed_in": "r²SCAN+rVV10", "before_relaxation": {"source": "a calculated one from the Alexandria database", "space_group": "C2/c", "cell": {"a": 14.051, "b": 13.906, "c": 7.154, "beta": 100.92}, "sites": [["Cs", "4e", 0, 0.1824, 0.25], ["Tl", "4e", 0, 0.6052, 0.25], ["Zn", "8f", 0.218, 0.0856, 0.7655], ["Cl", "8f", 0.1195, 0.4156, 0.1814], ["Cl", "8f", 0.1491, 0.022, 0.0169], ["Cl", "8f", 0.15, 0.2299, 0.6927]]}}, "values": {"formation_energy_eV_per_atom": -1.572, "energy_above_hull_meV_per_atom": 43, "cohesive_energy_eV_per_atom": 3.01, "band_gap_eV": 4.43, "gap_is_direct": false, "least_direct_gap_eV": 4.46, "density_g_per_cm3": 3.62, "volume_Å3_per_atom": 31.2, "magnetic_order": "none", "formation_energy_with_spin_orbit_eV_per_atom": -1.554, "band_gap_with_spin_orbit_eV": 4.17, "least_direct_gap_with_spin_orbit_eV": 4.22, "dimensions_of_bonding": 3, "is_polar": false, "nearest_neighbours_Å": {"Zn–Cl": 2.21, "Tl–Cl": 3.1, "Cs–Cl": 3.51}, "neighbours": {"Cs": "8 Cl (2 at 3.51, 4 at 3.57 and 2 at 3.70 Å)", "Tl": "6 Cl (4 at 3.10 and 2 at 3.19 Å) [TlCl₆ octahedron, angles 68 to 102°]", "Zn": "4 Cl at 2.21 to 2.34 Å [ZnCl₄ tetrahedron, angles 96 to 117°]", "Cl1": "1 Zn at 2.21 Å, 2 Tl at 3.10 and 3.19 Å and 1 Cs at 3.57 Å", "Cl2": "2 Zn at 2.32 and 2.34 Å (126° apart) and 2 Cs at 3.57 and 3.70 Å", "Cl3": "1 Zn at 2.22 Å, 1 Tl at 3.10 Å (Zn–Cl–Tl 147°) and 1 Cs at 3.51 Å"}, "lowest_mixture_of_other_formulas": [{"formula": "CsZn2Cl5", "space_group": "P31m", "share_of_atoms": 0.4, "formation_energy_eV_per_atom": -1.703, "structure_is_from": "our own calculations"}, {"formula": "Tl2ZnCl4", "space_group": "P2_1/m", "share_of_atoms": 0.35, "formation_energy_eV_per_atom": -1.335, "structure_is_by_analogy": true}, {"formula": "CsZnCl3", "space_group": "Pnma", "share_of_atoms": 0.25, "formation_energy_eV_per_atom": -1.867, "structure_is_from": "our own calculations"}], "energy_above_that_mixture_meV_per_atom": 43}, "notes_on_the_results": {"notes": ["Through its 6 Cl, Tl shares edges with 2 Tl, and corners with 6 Zn. Through its 4 Cl, Zn shares corners with 3 Tl and 2 Zn (Zn–Cl–Zn 126°). That count leaves out Cs.", "No moments survive from a start with parallel spins.", "The band gap is indirect, from the zone-boundary point k = (1, 0, 0) to the zone-boundary point k = (0.5, 0.5, −0.5). The least direct gap lies at the zone-boundary point k = (1, 0, 0). Here k is in the reciprocal axes of the conventional cell."], "on_the_method": {"known_error": "On compounds with a large volume per atom in our tests, it missed measured formation enthalpies by 0.06 eV per atom and volumes by 1.7% on average. Its competing phases and elements may have used any of our builds. Put on one zero, their energies agreed within 0.13 meV per atom in nine of ten, but about one magnetic run in fifty ended in another state."}}, "run_times": {"relaxation_and_ground_state": ["The learned potential PET-MAD, first guess at the structure, which DFT may not use (20 atoms): 12 s on 4 vCPUs (AMD EPYC).", "Our DFT code, r²SCAN+rVV10 single point (20 atoms, 16 k-points, spin-polarised): 17 s on 16 vCPUs (Intel Xeon).", "Our DFT code, r²SCAN+rVV10 single point (20 atoms, 12 k-points): 17 s on 4 vCPUs (Intel Xeon).", "Our DFT code, r²SCAN+rVV10 relaxation, 2 runs (20 atoms): 14 s (16 k-points, 9 steps) and 25 s (75 k-points, 2 steps) on 16 vCPUs.", "Our DFT code, r²SCAN+rVV10 single point with band energies, 3 runs (20 atoms, 16 k-points): from 12 s (bands at 15 k-points) to 46 s (bands at 50 k-points) on 16 vCPUs (Intel Xeon), summing to 79 s.", "Our DFT code, r²SCAN+rVV10+SOC single point with band energies, 2 runs (20 atoms, 12 k-points): 19 s (bands at 12 k-points) and 21 s (with a search for the band edges over many further k-points) on 16 vCPUs (Intel Xeon).", "Together these used 49 vCPU-minutes."]}}